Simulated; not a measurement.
{"fragment": "Ru(EtCp)", "formula": "RuC7H9", "abbreviations": {"EtCp": "ethylcyclopentadienyl, C7H9"}, "face": "CsCl-type RuSi(110)", "about": "Part of a network of reactions for the thermal atomic layer deposition of RuSi on itself. The slab was cut from the crystal at rev-vdW-DF2's lattice (a = 2.931 Å), and is 6.3 Å thick, with its lowest 50% of atoms held and Ru and Si outermost. In rev-vdW-DF2 it had the lowest surface energy of 8 endings of 5 low-index faces that aren't polar, each in its smallest cell, at chemical potentials midway between those of the film's equilibria with its two neighbouring solids. In rev-vdW-DF2's tests of this slab with Cl, CO and an adatom, a finer k-mesh than the energies' moved an energy of adsorption by up to 0.03 eV (1.5%), a wider cell (where the site was the same) by 0.02 eV (1.1%), and more held layers by 0.04 eV (2.2%), where the percentages are of those energies' mean size. The film is taken to be this form of the crystal, though it may grow in another, or be amorphous.", "method": "Plane-wave PAW DFT. rev-vdW-DF2 made the structures and vibrations, from starts that learned potentials proposed, and r²SCAN+rVV10, optB88-vdW and RPBE are single points on those structures. optB88-vdW is close kin to rev-vdW-DF2, so their agreement shows little, and RPBE has no dispersion, so it binds large fragments too weakly. A star marks what is adsorbed. Each fragment is alone in its cell on a clean face, where a film that grows is crowded and rough. Energies are electronic, with no zero-point energy unless they say so. The slab is Ru32Si32, with its lowest 32 atoms held, in a cell of 0.97 nm² by 25 Å, with a dipole correction. Its k-mesh is 2×2 shifted for structures and 3×3 for energies, which are extrapolated from a Gaussian smearing of 0.2 eV. Each energy had a search for lower electronic states. rev-vdW-DF2's also tested for a magnet, and the other methods have spin only where it found one. Free molecules and solids were relaxed in rev-vdW-DF2 too, in cells and meshes of their own, and each method has one cutoff for them and the slab. Atoms count as bonded within 1.22 times the sum of their covalent radii plus 0.1 Å, and hollows of different stacking aren't told apart. Wavenumbers are with the slab held still, so by the reduced mass the stretch of a bond to one of its atoms is too low, by up to about half where that atom is much the lighter.", "search": "The learned potential PET-MAD relaxed 112 starts, which were made by docking it at random sites. It then tried 96 changes to the lowest. Another learned potential relaxed 144 more starts. DFT relaxed 4 of the proposed structures.", "known_errors": ["Against 9 binding energies of H, O and small molecules on Ru, Rh and Ir, derived from measurements, the mean absolute error was 0.33 eV (29% of the mean size) in rev-vdW-DF2, 0.49 (43%) in r²SCAN+rVV10, 0.33 (29%) in optB88-vdW and 0.29 (25%) in RPBE. In rev-vdW-DF2, all of them were too strong. RPBE's error is mostly that of NH₃ and two alkanes, which it binds too weakly or not at all. In rev-vdW-DF2, 7 differences between them of over 0.2 eV (0.61 on average) were 25% off, and 100% had the right sign. So rev-vdW-DF2 missed our pass mark (0.2 eV and 25%, with differences under 50% off and 85% right in sign). Trends between faces are barely tested. No measured case had a halogen, a precursor or a large ligand, or was on Mo or a compound.", "In all 26 whole reactions that were checked against tabulated enthalpies (of metal halides, carbonyls and RuO₄), all four methods put the way from the gaseous precursor to the film too far uphill, by a mean 1.6 to 1.9 eV a molecule (47% to 57% of the mean size). Their spread doesn't show this error, and how it's shared among the steps is unknown.", "A random 75 early fragments were searched again, about three times as hard and from another seed. In rev-vdW-DF2 that found a state over 0.1 eV lower (3% of a mean formation energy) in 6 of them, by at most 0.8 eV. The larger ones among them had had about 50 to 65 starts on PET-MAD, where later ones have 112."], "formation_energy_eV": {"reaction": "Ru(solid) + 7 CH4(g) → Ru(EtCp)* + 9.5 H2(g)", "rev-vdW-DF2": 6.28, "r²SCAN+rVV10": 6.96, "optB88-vdW": 6.21, "RPBE": 8.05, "range": "1.84 eV, 27% of their mean size (0.75 eV without RPBE)", "signs": "agree"}, "in_rev-vdW-DF2": {"bonded": "Ru to 2 Ru and 2 Si", "bonds_to_the_slab_Å": {"Ru1–Si(s)": [2.38, 2.39], "Ru1–Ru(s)": [2.49, 2.97]}, "own_bonds_Å": {"C2–C6": 1.52, "Ru1–C9": 2.23, "C6–C9": 1.5, "Ru1–C10": 2.23, "C9–C10": 1.45, "Ru1–C12": 2.27, "C10–C12": 1.43, "Ru1–C14": 2.22, "C12–C14": 1.43, "Ru1–C16": 2.21, "C9–C16": 1.43, "C14–C16": 1.44}, "bader_charge_e": -0.08, "bader_charges_e": {"Ru1": 0.02, "C2": 0.02, "C6": 0.07, "C9": -0.07, "C10": -0.11, "C12": -0.08, "C14": -0.1, "C16": -0.11}, "work_function_eV": {"clean": 5.14, "with_it": 4.03}, "d_band_centre_of_the_bonded_atoms_when_clean_eV": -1.33, "largest_move_of_a_slab_atom_Å": 0.26, "wavenumbers_cm-1": "44 54 55 77 89 124 145 168 222 256 321 336 374 422 561 565 622 756 791 801 812 845 879 881 967 1003 1029 1042 1046 1047 1191 1210 1242 1293 1338 1349 1361 1381 1408 1423 1437 1451 2864 2899 2958 2977 3013 3129 3134 3141 3147", "poses_and_their_eV_above_it_on_the_structures_mesh": [["Ru to 2 Ru and 2 Si", 0.0], ["Ru to 2 Ru and 2 Si", 0.02]], "structure_Å": "Ru1 0.00 0.00 1.67; C2 -0.41 -3.41 3.53; H3 -1.47 -3.30 3.80; H4 -0.06 -4.39 3.89; H5 -0.35 -3.42 2.43; C6 0.45 -2.29 4.10; H7 0.42 -2.34 5.21; H8 1.50 -2.44 3.82; C9 0.04 -0.90 3.72; C10 -1.29 -0.41 3.44; H11 -2.19 -1.02 3.39; C12 -1.25 1.01 3.28; H13 -2.09 1.65 3.06; C14 0.12 1.41 3.38; H15 0.49 2.43 3.28; C16 0.91 0.24 3.67; H17 1.99 0.22 3.82; Si(s) -1.33 -1.17 0.07; Si(s) 0.64 1.61 0.05; Ru(s) -1.94 1.35 -0.13; Ru(s) 1.41 -1.02 -0.10"}, "run_times": ["a search for a fragment's poses with the learned potential PET-MAD (81 atoms): 743 s on 16 vCPUs (Intel Xeon).", "relaxations with a learned potential, and not DFT (81 atoms): 23 s on one shared H100.", "rev-vdW-DF2 relaxation of a slab, 5 runs (64 to 81 atoms): 22 to 1,138 s each on 16 vCPUs (AMD EPYC, Intel Xeon).", "rev-vdW-DF2 single point on a slab, with a search for lower electronic states, 3 runs (64 to 81 atoms): 13 to 221 s each on 16 vCPUs (AMD EPYC).", "r²SCAN+rVV10 single point on a slab, with a search for lower electronic states, 2 runs (64 to 81 atoms): 79 to 175 s each on 16 vCPUs (AMD EPYC, Intel Xeon).", "optB88-vdW single point on a slab, with a search for lower electronic states, 2 runs (64 to 81 atoms): 22 to 34 s each on 16 vCPUs (AMD EPYC).", "RPBE single point on a slab, with a search for lower electronic states, 2 runs (64 to 81 atoms): 19 to 38 s each on 16 vCPUs (AMD EPYC, Intel Xeon).", "rev-vdW-DF2 force constants of an adsorbate by finite differences in the DFT code, 3 runs (81 atoms): 407 to 1,331 s each on 16 vCPUs (AMD EPYC, Intel Xeon)."]}